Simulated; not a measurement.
{"material": "amorphous SiO₂/largely crystalline HfO₂ with an oxide layer of 50% Al and 50% Ho, at 10.9×10¹⁴ cations/cm²", "family": "thinner and thicker dipole layers between amorphous silica and largely crystalline hafnia", "design": {"dopant": "Al", "codopant": "Ho", "share": 50, "cations": 12}, "added_cations_1e14_per_cm2": {"Al": 5.44, "Ho": 5.44}, "method": "Learned potentials made this structure. NEP89 quenched the two films, and PET-MAD relaxed them, and then, with every mass set to 25 u, melted the middle of the stack at 5000 K, held it at 3200 K for 4.5 ps, cooled it to 1400 K in 9 ps and then to 100 K, and relaxed it. r²SCAN in our DFT code at 500 eV (PAW, Γ point, dipole correction) then relaxed it for up to 12 steps, towards 0.12 eV/Å. Atoms tagged 0 stayed where the potentials put them, and those tagged 2 moved as one body. The undoped stacks' and crystalline oxides' values were calculated beforehand in our DFT code, with the same PAW files. A threshold shift is the vacuum step of a blank, which is the same stack with a layer of HfO₂, less this stack's. The learned potential is poor for open 4f shells, so it melted Y in place of Ho, and only the DFT relaxation tells the two apart. There Ho is trivalent, with its 4f electrons held in the core, so their levels are left out of the gap. The blank's layer has as many cations as this one. What HSE06 adds to the blank is taken from a blank with eight. No cell was tested for whether bonds still join the silica to the hafnia.", "check_against_measurements": "At this dose the method failed its check. With La, Al and Y, mean shifts from the blank were 0.37 V off, where predicting no shift gives 0.29, though the three came out in the measured order. From the stack with no layer, which wasn't the check's zero, they were 0.20 V off. The measured values were interpolated or scaled from other doses, and the other elements and quantities are unchecked at this one. Measured with Al alone, in other stacks: +40 mV for each 10¹⁴/cm² (Suarez-Segovia et al., IEEE Electron Device Letters), and +0.12 V for 0.56 nm of its oxide (Zheng et al., IEEE Transactions on Electron Devices, 2022). No measured shift was compared for Ho.", "limits": "There is no silicon channel, gate metal or fixed charge, and the layer was put at the interface by hand. The potentials have no explicit long-range electrostatics. PET-MAD's energies favour large dipoles more than r²SCAN's do, so it probably exaggerates differences between layers. The slab's free faces can set its gap. The melt's height is fixed by an assumed volume for each oxide, which the added thickness mostly repeats.", "note": "This is one small glass. Its step scatters from glass to glass by 0.6 to 1.2 V, depending on the layer, so only the mean of many is a prediction. A state's shares are as our DFT code divides it among the atoms, and another division would give other shares.", "caution": "Some of these results are doubtful; see the notes after them.", "zero_of_the_shifts": "The blank only adds HfO₂ to HfO₂, which should shift nothing, yet its vacuum step lies 0.41 ± 0.05 V from that of the stack with no layer, for an unknown cause. So the zero of these shifts is unsure by about that much, and those from the blank were mostly more negative than the measured ones. This layer's mean shift is negative from the blank and positive from the stack with no layer, so the calculation doesn't show which way it moves a threshold.", "threshold_shift_of_all_cells_V": {"mean": -0.282, "standard_error": 0.087, "cells": 128, "mean_from_the_stack_with_no_layer": 0.128}, "r2SCAN": {"vacuum_step_hafnia_less_silica_eV": -0.379, "slab_gap_eV": 4.037, "highest_filled_state_shares": {"O": 0.95, "Si": 0.01, "Hf": 0.01, "Al": 0.01, "Ho": 0.02}, "lowest_empty_state_shares": {"O": 0.64, "Si": 0.11, "Hf": 0.01, "Al": 0.04, "Ho": 0.2}, "threshold_shift_V": -1.294, "largest_force_left_eV_per_angstrom": 0.083, "dopants": {"Al": {"effective_coordination_number": 3.96, "oxygen_bond_angstrom": 1.781, "share_of_its_oxygens_on_Si": 0.47, "share_of_its_oxygens_on_Hf": 0.21}, "Ho": {"effective_coordination_number": 5.33, "oxygen_bond_angstrom": 2.28, "share_of_its_oxygens_on_Si": 0.46, "share_of_its_oxygens_on_Hf": 0.43}}, "Si_O_Si_bridges": 39, "oxygens_on_one_Si": 18, "O_O_bonds": 0}, "structure_from_the_learned_potentials": {"cell_angstrom": [10.5, 10.5, 30.0], "elements": "O O O O O Si Si O Si Si Si Si O O O O O O Si O O O Si O Si Si O Si Si O O O O O O Si O O O O Si O O O O Si Si Si O O O Si Si Si O O O O O O O Si O O O Si O O Si Si O O Hf O O O Hf Hf O O O O Hf O O Hf O O Hf O Hf O O O Hf O O O O O Hf Hf O O O O O O O Hf O O O O O O O Hf Hf Hf Hf O O O O O Hf O O Hf Hf O O Hf Hf O O Hf Hf O Hf Hf O O Al O O O Ho O O Al Ho O O O O Al Al Al O Ho Al O O O O O O Ho O Ho Ho O", "tags": "000111011101001011000011101100111010001100010100101011000010011110001111122112112121112111222211122221122222211211121122211122222212112112111221111111111111111111111111111111", "positions_angstrom": [[0.65, 7.372, 8.686], [7.923, 1.244, 8.915], [8.606, 9.774, 5.902], [6.284, 1.745, 14.979], [5.564, 2.125, 12.018], [7.623, 6.705, 10.121], [7.054, 9.508, 6.345], [6.094, 6.902, 10.638], [8.214, 2.837, 9.274], [5.169, 6.172, 11.753], [3.577, 5.791, 7.277], [3.927, 7.43, 15.754], [9.646, 9.429, 8.21], [1.666, 3.479, 5.35], [8.64, 7.955, 10.087], [0.365, 2.667, 7.448], [10.352, 3.648, 12.76], [1.992, 7.153, 10.968], [6.63, 6.561, 7.08], [2.725, 1.775, 6.972], [2.504, 6.864, 6.678], [7.392, 6.573, 8.525], [7.205, 2.719, 15.944], [1.383, 10.235, 15.247], [6.519, 3.398, 11.669], [6.426, 0.661, 8.653], [5.758, 0.344, 10.077], [0.324, 3.334, 11.182], [10.016, 9.482, 6.642], [9.395, 3.806, 5.578], [9.546, 3.119, 10.169], [8.348, 5.688, 11.154], [4.944, 10.276, 12.516], [0.58, 0.2, 6.459], [7.075, 9.188, 13.652], [1.262, 1.297, 7.462], [8.175, 3.65, 7.891], [7.003, 2.709, 5.651], [6.881, 3.372, 10.099], [3.859, 5.452, 11.128], [0.353, 3.848, 6.302], [1.536, 0.612, 8.89], [5.041, 6.431, 7.369], [3.36, 9.211, 20.658], [3.737, 4.37, 6.531], [1.432, 8.597, 11.512], [5.783, 1.675, 5.96], [3.136, 2.977, 5.966], [7.782, 3.04, 12.591], [4.432, 2.27, 5.233], [0.131, 1.045, 17.388], [7.929, 3.869, 6.304], [2.468, 5.686, 10.317], [2.047, 0.81, 10.437], [6.676, 9.743, 7.918], [6.801, 7.912, 6.175], [5.627, 1.62, 7.595], [6.175, 0.134, 5.519], [4.982, 7.254, 12.893], [0.434, 5.36, 6.918], [0.163, 8.031, 6.225], [10.006, 8.39, 9.363], [0.212, 9.108, 10.591], [6.03, 4.836, 12.305], [1.068, 1.873, 11.192], [0.928, 6.899, 7.131], [2.892, 5.455, 8.709], [7.207, 5.324, 6.193], [4.829, 0.835, 11.306], [1.064, 4.022, 16.48], [1.329, 4.543, 10.682], [0.556, 5.397, 15.769], [10.17, 2.314, 19.071], [1.559, 0.096, 22.754], [10.303, 8.201, 24.764], [7.279, 9.361, 16.382], [6.683, 7.732, 19.314], [3.306, 1.513, 23.237], [1.698, 1.755, 19.305], [1.46, 9.153, 19.055], [6.808, 0.143, 24.709], [3.243, 1.197, 16.991], [10.304, 6.761, 23.24], [3.042, 7.98, 17.067], [2.47, 3.847, 17.26], [8.63, 4.95, 20.633], [5.055, 7.876, 22.95], [3.316, 6.462, 21.137], [1.599, 0.057, 20.611], [8.505, 8.791, 19.137], [5.056, 9.349, 24.339], [8.567, 5.347, 22.754], [3.306, 0.143, 24.71], [8.552, 7.873, 22.952], [3.387, 2.609, 18.583], [3.356, 1.166, 21.168], [3.236, 3.996, 20.222], [6.802, 8.202, 24.767], [5.055, 2.627, 22.947], [6.807, 5.392, 24.709], [5.056, 4.098, 24.337], [1.603, 5.184, 20.695], [9.004, 6.181, 19.167], [10.308, 5.392, 24.714], [3.306, 5.394, 24.712], [3.306, 8.203, 24.765], [8.567, 0.096, 22.754], [1.558, 5.346, 22.755], [10.308, 0.141, 24.712], [10.392, 7.741, 19.488], [0.013, 3.938, 20.477], [8.556, 2.624, 22.952], [4.77, 6.139, 16.165], [10.282, 1.244, 21.014], [5.28, 3.948, 18.53], [1.555, 7.874, 22.953], [6.997, 6.501, 17.712], [3.188, 7.867, 19.136], [3.304, 6.764, 23.239], [6.803, 6.763, 23.24], [1.556, 9.348, 24.339], [8.656, 2.9, 15.114], [5.175, 9.114, 18.723], [4.848, 6.53, 19.086], [5.06, 0.1, 22.754], [10.308, 2.952, 24.761], [8.556, 9.347, 24.339], [6.804, 2.953, 24.763], [1.558, 2.624, 22.95], [1.558, 4.098, 24.339], [8.532, 10.237, 20.714], [3.308, 2.952, 24.764], [6.697, 9.238, 20.846], [4.97, 5.139, 20.558], [6.805, 1.514, 23.238], [10.373, 6.455, 21.179], [6.812, 6.496, 20.951], [8.559, 4.098, 24.338], [4.998, 10.42, 20.619], [6.797, 1.278, 21.047], [6.787, 2.461, 19.348], [10.307, 1.511, 23.238], [5.057, 5.349, 22.753], [1.595, 6.511, 19.17], [0.165, 9.97, 14.025], [6.666, 3.976, 20.773], [9.575, 9.045, 15.051], [8.448, 3.551, 19.098], [8.933, 5.647, 17.024], [10.131, 7.747, 17.371], [10.374, 3.804, 17.565], [7.924, 8.371, 14.993], [5.364, 0.009, 16.895], [8.557, 0.946, 19.085], [2.396, 9.896, 11.204], [6.895, 4.273, 16.301], [0.896, 8.682, 13.036], [10.142, 2.521, 14.191], [1.588, 1.061, 16.351], [5.742, 5.303, 17.311], [10.302, 9.222, 20.92], [9.188, 9.872, 17.283], [5.327, 8.835, 13.499], [3.523, 1.468, 10.602], [2.808, 7.118, 14.665], [4.789, 8.792, 15.222], [5.019, 1.288, 19.01], [9.747, 0.908, 13.579], [1.013, 2.683, 15.383], [8.415, 5.126, 13.19], [7.011, 1.824, 17.294], [7.356, 0.93, 13.381], [1.056, 7.672, 15.636], [8.273, 6.626, 14.82]]}, "structure_after_r2SCAN": {"cell_angstrom": [10.5, 10.5, 30.0], "elements": "O O O O O Si Si O Si Si Si Si O O O O O O Si O O O Si O Si Si O Si Si O O O O O O Si O O O O Si O O O O Si Si Si O O O Si Si Si O O O O O O O Si O O O Si O O Si Si O O Hf O O O Hf Hf O O O O Hf O O Hf O O Hf O Hf O O O Hf O O O O O Hf Hf O O O O O O O Hf O O O O O O O Hf Hf Hf Hf O O O O O Hf O O Hf Hf O O Hf Hf O O Hf Hf O Hf Hf O O Al O O O Ho O O Al Ho O O O O Al Al Al O Ho Al O O O O O O Ho O Ho Ho O", "tags": "000111011101001011000011101100111010001100010100101011000010011110001111122112112121112111222211122221122222211211121122211122222212112112111221111111111111111111111111111111", "positions_angstrom": [[0.65, 7.372, 8.686], [7.923, 1.244, 8.915], [8.606, 9.774, 5.902], [6.639, 1.532, 14.6], [5.503, 2.132, 11.963], [7.656, 6.652, 10.118], [7.054, 9.508, 6.345], [6.111, 6.792, 10.588], [8.209, 2.837, 9.261], [5.224, 6.076, 11.735], [3.577, 5.791, 7.277], [4.019, 7.348, 15.449], [9.646, 9.429, 8.21], [1.666, 3.479, 5.35], [8.644, 7.94, 10.101], [0.365, 2.667, 7.448], [10.382, 3.639, 12.651], [2.067, 7.126, 10.888], [6.63, 6.561, 7.08], [2.725, 1.775, 6.972], [2.504, 6.864, 6.678], [7.392, 6.573, 8.525], [7.361, 2.633, 15.59], [1.565, 10.163, 14.896], [6.527, 3.33, 11.623], [6.426, 0.661, 8.653], [5.785, 0.336, 10.076], [0.348, 3.319, 11.101], [10.016, 9.482, 6.642], [9.395, 3.806, 5.578], [9.577, 3.098, 10.091], [8.398, 5.62, 11.106], [5.009, 10.229, 12.433], [0.58, 0.2, 6.459], [7.183, 9.046, 13.458], [1.262, 1.297, 7.462], [8.175, 3.65, 7.891], [7.003, 2.709, 5.651], [6.853, 3.358, 10.041], [3.896, 5.369, 11.127], [0.353, 3.848, 6.302], [1.536, 0.612, 8.89], [5.041, 6.431, 7.369], [3.54, 9.048, 20.298], [3.737, 4.37, 6.531], [1.474, 8.535, 11.444], [5.783, 1.675, 5.96], [3.136, 2.977, 5.966], [7.843, 2.883, 12.413], [4.432, 2.27, 5.233], [0.3, 0.913, 17.008], [7.929, 3.869, 6.304], [2.517, 5.64, 10.309], [2.049, 0.78, 10.427], [6.676, 9.743, 7.918], [6.801, 7.912, 6.175], [5.627, 1.62, 7.595], [6.175, 0.134, 5.519], [5.091, 7.189, 12.833], [0.434, 5.36, 6.918], [0.163, 8.031, 6.225], [9.998, 8.375, 9.354], [0.248, 9.098, 10.551], [6.098, 4.759, 12.298], [1.075, 1.85, 11.166], [0.928, 6.899, 7.131], [2.892, 5.455, 8.709], [7.207, 5.324, 6.193], [4.818, 0.825, 11.277], [1.344, 3.924, 16.164], [1.362, 4.51, 10.615], [0.79, 5.269, 15.431], [10.371, 2.155, 18.695], [1.772, -0.074, 22.343], [10.516, 8.031, 24.353], [7.413, 9.165, 16.226], [6.855, 7.592, 18.879], [3.519, 1.343, 22.827], [1.899, 1.614, 18.904], [1.653, 9.003, 18.675], [7.02, -0.027, 24.298], [3.453, 1.06, 16.635], [10.517, 6.591, 22.83], [3.071, 7.776, 16.734], [2.776, 3.744, 16.89], [8.847, 4.782, 20.238], [5.268, 7.706, 22.54], [3.536, 6.31, 20.708], [1.795, -0.108, 20.212], [8.709, 8.593, 18.796], [5.268, 9.179, 23.928], [8.779, 5.178, 22.344], [3.518, -0.026, 24.3], [8.765, 7.704, 22.542], [3.61, 2.454, 18.235], [3.568, 1.022, 20.74], [3.443, 3.837, 19.852], [7.014, 8.032, 24.356], [5.268, 2.457, 22.536], [7.02, 5.222, 24.299], [5.269, 3.929, 23.927], [1.804, 4.998, 20.299], [9.258, 5.995, 18.781], [10.521, 5.223, 24.303], [3.519, 5.224, 24.301], [3.519, 8.034, 24.354], [8.78, -0.074, 22.344], [1.771, 5.176, 22.344], [10.521, -0.028, 24.301], [10.602, 7.571, 19.117], [0.203, 3.766, 20.119], [8.769, 2.455, 22.541], [4.942, 6.108, 15.809], [10.481, 1.082, 20.604], [5.49, 3.8, 18.189], [1.768, 7.704, 22.543], [7.227, 6.272, 17.359], [3.368, 7.686, 18.786], [3.517, 6.594, 22.829], [7.016, 6.593, 22.83], [1.769, 9.179, 23.929], [8.872, 3.048, 14.947], [5.298, 8.947, 18.345], [5.037, 6.341, 18.624], [5.273, -0.07, 22.343], [10.52, 2.782, 24.351], [8.769, 9.178, 23.929], [7.017, 2.783, 24.352], [1.771, 2.454, 22.54], [1.771, 3.928, 23.928], [8.718, 10.065, 20.324], [3.521, 2.782, 24.353], [6.875, 9.069, 20.427], [5.194, 4.985, 20.152], [7.018, 1.345, 22.828], [10.583, 6.286, 20.787], [6.99, 6.343, 20.506], [8.772, 3.928, 23.928], [5.182, 10.247, 20.228], [7.011, 1.104, 20.655], [6.995, 2.318, 18.981], [10.52, 1.341, 22.827], [5.27, 5.179, 22.342], [1.785, 6.328, 18.79], [0.238, 9.919, 13.84], [6.89, 3.812, 20.403], [9.643, 9.013, 14.838], [8.654, 3.404, 18.671], [9.172, 5.465, 16.708], [10.306, 7.585, 17.01], [10.701, 3.708, 17.291], [8.041, 8.244, 14.809], [5.55, -0.105, 16.605], [8.748, 0.774, 18.69], [2.401, 9.874, 11.206], [6.846, 4.142, 15.807], [0.876, 8.51, 12.934], [10.272, 2.464, 14.029], [1.791, 0.95, 16.022], [5.863, 5.201, 16.955], [10.506, 9.069, 20.535], [9.381, 9.715, 17.001], [5.421, 8.783, 13.368], [3.522, 1.431, 10.544], [2.948, 7.072, 14.301], [4.866, 8.768, 15.053], [5.243, 1.12, 18.618], [9.8, 0.862, 13.397], [1.227, 2.576, 15.091], [8.467, 4.959, 13.143], [7.184, 1.744, 16.933], [7.528, 0.699, 12.966], [1.149, 7.498, 15.241], [8.496, 6.527, 14.637]]}, "notes_on_the_results": {"known_limit": "Where our DFT code holds a lanthanide's 4f shell in the core, it uses pslibrary's PAW files with an added f projector. That projector was set by agreement with VASP, so a repeat in VASP isn't wholly independent. "}, "run_times": ["melt and quench of 2 cells with the learned potential PET-MAD, 64 runs (174 atoms): 2,247 to 5,195 s each on 4 vCPUs (AMD EPYC, Intel Xeon).", "r²SCAN relaxation in our DFT code, 128 runs (174 atoms): 154 to 872 s each on 16 vCPUs (AMD EPYC, Intel Xeon).", "HSE06 single point in our DFT code, 4 runs (174 atoms): 819 to 1,365 s each on 16 vCPUs (AMD EPYC, Intel Xeon)."]}